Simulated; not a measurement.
{"formula": "BaCeAuSe2S", "space_group": "Cmcm", "property": "Bader charges", "method": {"name": "r²SCAN+rVV10, with Bader's analysis of the density", "program": "our DFT code", "known_error": "In our tests on over 100 crystals, our DFT code's and VASP's mean charges of an element differed by 0.01 e in the median, and by about 0.3 e at most, in perchlorates, where our DFT code's match a calculation with all the electrons."}, "notes": ["A Bader charge is not an oxidation state: in a salt it's usually smaller, and in an alloy it also counts how the atoms share the space.", "Our own script averages the atoms' charges, and gives any maximum of the density on a bond between two like atoms of a non-metal or metalloid to those atoms.", "The values leave out spin–orbit coupling.", "The remaining notes are on the crystal's structure and ground state.", "r²SCAN leaves the 4f electron of trivalent Ce at the Fermi level, which can make an insulator a metal. A partly filled 4f shell has several states in r²SCAN, and a calculation can end in one that is up to 0.1 eV per atom above the lowest.", "Beside the open 4f shell of trivalent Ce, Eu or Yb, the gap in r²SCAN+rVV10 usually opens at the 4f levels, and was 4 to 8 times too narrow in our tests on five oxides.", "r²SCAN+rVV10 can choose the wrong magnetic order, or give one to a crystal that really has none."], "caution": "The crystal's structure or ground state is in some doubt; see the notes after the results.", "structure": {"cell": {"a": 4.281, "b": 13.966, "c": 10.698}, "sites": [["Ba", "4c", 0, 0.2599, 0.25], ["Ce", "4a", 0, 0, 0], ["Au", "4c", 0, 0.5302, 0.25], ["Se", "8f", 0, 0.3555, 0.5572], ["S", "4c", 0, 0.9258, 0.25]], "relaxed_in": "r²SCAN+rVV10", "starting_structure": "a calculated one from the Open Quantum Materials Database"}, "values": {"mean_charges_e": {"Ba": 1.47, "Ce": 1.8, "Au": -0.16, "Se": -1.04, "S": -1.03}, "mean_basin_volumes_Å3": {"Ba": 26.5, "Ce": 20.1, "Au": 23.5, "Se": 32.3, "S": 25.2}}, "ground_state": {"method": "r²SCAN+rVV10", "program": "our DFT code", "energy_above_hull_meV_per_atom": 7, "magnetic_order": "antiferromagnetic", "kind_of_order_is_decided_in_this_method": false}, "notes_on_the_results": {"notes": ["The remaining notes are on the crystal's structure and ground state.", "The magnetic order is undecided, since the states that were compared may fill their orbitals differently."]}, "run_times": {"this_property": ["Our DFT code, r²SCAN+rVV10 single point with Bader charges (24 atoms, 60 k-points, spin-polarised): 62 s on 16 vCPUs (AMD EPYC)."]}}